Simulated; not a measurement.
{"formula": "TiNbAs2", "space_group": "P-3m1", "property": "orbital make-up of the electronic states", "method": {"name": "r²SCAN, with Löwdin's projections of the states", "program": "our DFT code", "known_error": "In our tests on 61 crystals, our DFT code and VASP agreed within 0.05 eV on a centre and 1 point on a share nine times in ten, but another choice of orbitals often changes a share by 10 to 60% of itself, and typically moves a centre by 0.1 eV, or by 0.3 for an early metal's d and 0.7 for a metal's p."}, "notes": ["Our DFT code projects the states on free atoms' orbitals, made orthogonal by Löwdin's method, and our own script averages over energy, so counts and shares are approximate.", "A shell's centre is the mean energy of the middle 80% of its filled states, over all its element's atoms, and its marks are the means around their 10% and 90% points. Its count includes its share of the bonds, so a formally empty shell has one too.", "Energies are from the Fermi level, and states are counted down to −17 eV. A shell may have gaps between its marks, so its centre is a mean and needn't be a level. Weight in a distant band can pull a mark far out, and the centre too.", "Densities of states are of both spins, and are converged to about 5%, except beside narrow peaks and in dips. Those at the Fermi level are averaged over about 0.1 eV, so beside a steep edge they take in its tail.", "The rest of the states lies in shells that aren't named, such as most elements' outer s, or in no orbital, as between the atoms. Most metals' empty p shells aren't projected on, so their neighbours' counts and shares take in part of that weight.", "The remaining notes are on the crystal's structure and ground state.", "r²SCAN can give a metal moments that are too large, or that the real one lacks, and can choose the wrong order."], "caution": "The crystal's structure or ground state is in some doubt; see the notes after the results.", "structure": {"cell": {"a": 3.546, "c": 6.526}, "sites": [["Ti", "1a", 0, 0, 0], ["Nb", "1b", 0, 0, 0.5], ["As", "2d", "1/3", "2/3", 0.2454]], "relaxed_in": "r²SCAN", "starting_structure": "a calculated one from the Alexandria database"}, "values": {"filled_shells": {"Ti 3d": {"electrons_per_atom": 2.9, "centre_eV": -2.22, "lower_mark_eV": -6.2, "upper_mark_eV": -0.3}, "Nb 4d": {"electrons_per_atom": 4.3, "centre_eV": -2.82, "lower_mark_eV": null, "upper_mark_eV": -0.5}, "As 4s": {"electrons_per_atom": 1.5, "centre_eV": -11.68, "lower_mark_eV": -12.5, "upper_mark_eV": -9.8}, "As 4p": {"electrons_per_atom": 3.7, "centre_eV": -3.81, "lower_mark_eV": -5.6, "upper_mark_eV": -2.0}}, "states_at_the_fermi_level_per_eV_per_atom": 0.46, "mean_states_per_eV_per_atom_in_ranges_from_the_fermi_level": {"−1.5 to 0 eV": 0.52, "−0.3 to 0 eV": 0.41, "0 to 0.3 eV": 0.85, "0 to 1.5 eV": 0.75}, "shares_at_the_fermi_level_percent": {"Nb 4d": 47, "Ti 3d": 43, "As 4p": 7, "the rest": 3}, "states_at_the_fermi_level_per_eV_per_atom_of_its_element": {"Ti 3d": 0.79, "Nb 4d": 0.86, "As 4s": 0.004, "As 4p": 0.063}}, "ground_state": {"method": "r²SCAN", "program": "our DFT code", "energy_above_hull_meV_per_atom": 83, "magnetic_order": "antiferromagnetic", "kind_of_order_is_decided_in_this_method": false}, "notes_on_the_results": {"notes": ["Part of Nb 4d lies far down, among the s bands, which pull its lower mark down to −7.5 eV, so that isn't given as a value.", "Within 1.5 eV of the Fermi level the density of states, per eV and atom and averaged over about 0.1 eV, is highest (0.97) at +0.20 eV. Within 1.5 eV of the Fermi level it is lowest (0.20) at the lower end of that range.", "The remaining notes are on the crystal's structure and ground state.", "The magnetic order is undecided, since the lowest states are too close to rank with confidence."]}, "run_times": {"this_property": ["Our DFT code, r²SCAN single point with density of states (16 atoms, 180 k-points, 1,045-point k-mesh for the density of states, spin-polarised): 2.4 min on 16 vCPUs (AMD EPYC)."]}}